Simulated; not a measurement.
{"material": "CoZn₁₃ on diamond(001)", "family": "contacts to diamond", "design": {"semiconductor": "diamond", "face": "(001)", "contact": "CoZn13", "termination": null}, "name": "CoZn₁₃ on diamond(001)", "semiconductor": "diamond", "semiconductor_face": "(001)", "contact": "CoZn13", "contact_structure": "relaxed from COD 2310277", "contact_space_group": "C2/m", "spin": "none, so any magnetic order is left out", "terminating_element": null, "segregated_element": null, "method": "Periodic cells of alternating semiconductor and contact, each with two interfaces and its own orientation of the contact, which takes the strain. The learned potential PET-MAD chose each cell's endings and arrangement. Our DFT code then relaxed all but the semiconductor's middle in r²SCAN (PAW, 480 eV). A barrier joins r²SCAN's Fermi level to the bulk's HSE06 band edges through the electrostatic potential in that middle, with spin–orbit coupling in the valence edge. It and the interface energy are means of the cell's two interfaces. The interface energy is against the bulk semiconductor and the strained contact, whose strain energy is the learned potential's, at the chemical potentials given, which are in the middle of any range that is left free, and against the pure element for any added atoms. That with no reservoir has each cell at the potentials that favour it least, of those that the two crystals allow. A relaxation has settled once its forces are under 0.12 eV/Å and the next step promises under 0.03 eV, or once they are under 0.35 eV/Å and two steps have gained under 0.03 eV.", "check_against_measurements": {"summary": "This method failed its comparison with measurements on such contacts. Against published hole barriers of 38 contacts on bare or terminated diamond, it was 0.62 eV off (root mean square), and 0.31 eV too high on average. The difference between two contacts or terminations was 0.66 eV off, which ties with the 0.67 eV of predicting none. Compounds and interface energies are unchecked. That comparison came before terminated faces were made to keep their order, and a rerun of most of those cases was no better. The calculated gap is 5.30 eV, against a measured 5.47 (as quoted by Baumann and Nemanich, Journal of Applied Physics 83, 2072, 1998). So these values are this method's, and aren't known to be a real contact's.", "properties": {}}, "notes": ["with one cell, the barrier is that of the arrangement found, and another search could give a different one", "every interface is clean and at 0 K; the search lets the outer 3 to 4 Å of each crystal mix, which for a reactive metal can take up most or all of the contact, as that may be only 11 Å thick", "the search is short and can miss the lowest arrangement, and the barriers have no image lowering or band bending", "the k-mesh is shifted to leave out the zone's centre, so states at a band's very edge aren't sampled; a negative barrier means that the Fermi level lies in the band, and its size is rough", "VASP supplied the band edges' small steps from the k-mesh to the true extrema, and the spin–orbit shift"], "caution": "Some of these results are doubtful; see the notes after them.", "electron_barrier_eV": 4.79, "hole_barrier_eV": 0.5, "hse06_band_gap_eV": 5.3, "interface_energy_J_per_m2": 4.14, "interface_energy_with_no_reservoir_J_per_m2": 4.18, "values_are": "means over the cells", "cells_without_a_result": 0, "barrier_standard_error_eV": 0.14, "barrier_standard_error_is": "from the 0.14 eV by which such a contact's cells usually scatter", "chemical_potentials_against_the_elements_eV": {"C": 0.0, "Co": -0.35, "Zn": -0.03}, "cells": [{"contact_face": "(100)", "contact_strains_percent": [1.5, 0.8], "area_angstrom2": 38.0, "formula": "C120Co2Zn32", "electron_barrier_eV": 4.79, "hole_barrier_eV": 0.5, "interface_energy_J_per_m2": 4.14, "k_mesh": [6, 4, 1], "largest_force_eV_per_angstrom": 0.264, "relaxation_settled": true, "thickest_mixed_layer_angstrom": 0.0, "contact_atoms": 34, "contact_atoms_over_3.6_angstrom_from_the_semiconductors": 22, "structure_from_the_learned_potential": {"lattice_angstrom": [[5.035, 0.0, 0.0], [0.0, 7.553, 0.0], [-1.043, 2.548, 31.112]], "species": ["Zn", "Zn", "Zn", "Co", "Zn", "Zn", "Zn", "Zn", "Zn", "Zn", "C", "C", "C", "C", "C", "C", "C", "C", "C", "C", "C", "C", "C", "C", "C", "C", "C", "C", "C", "C", "C", "C", "C", "C", "C", "C", "C", "C", "C", "C", "C", "C", "C", "C", "C", "C", "C", "C", "C", "C", "C", "C", "C", "C", "C", "C", "C", "C", "C", "C", "C", "C", "C", "C", "C", "C", "C", "C", "C", "C", "C", "C", "C", "C", "C", "C", "C", "C", "C", "C", "C", "C", "C", "C", "C", "C", "C", "C", "C", "C", "C", "C", "C", "C", "C", "C", "C", "C", "C", "C", "C", "C", "C", "C", "C", "C", "C", "C", "C", "C", "C", "C", "C", "C", "C", "C", "C", "C", "C", "C", "C", "C", "C", "C", "C", "C", "C", "C", "C", "C", "Zn", "Zn", "Zn", "Zn", "Zn", "Zn", "Zn", "Zn", "Zn", "Zn", "Zn", "Zn", "Co", "Zn", "Zn", "Zn", "Zn", "Zn", "Zn", "Zn", "Zn", "Zn", "Zn", "Zn"], "cartesian_positions_angstrom": [[0.675, 4.957, -12.935], [0.428, 0.192, -12.826], [2.17, 2.539, -12.602], [4.762, 2.6, -12.521], [1.76, 6.411, -10.926], [3.498, 1.075, -10.936], [3.641, 3.661, -10.759], [1.001, 3.911, -10.696], [0.856, 1.376, -10.63], [4.333, 6.202, -10.667], [3.31, 1.252, -8.836], [1.743, 6.302, -8.828], [1.704, 1.261, -8.824], [1.709, 3.788, -8.814], [3.308, 3.787, -8.806], [3.334, 6.284, -8.808], [3.688, 2.514, -8.038], [1.35, 0.001, -8.035], [1.356, 5.051, -8.029], [3.679, 7.555, -8.036], [3.684, 5.032, -8.013], [1.351, 2.524, -8.018], [5.037, 2.513, -7.21], [-0.005, 7.55, -7.223], [0.003, 5.036, -7.213], [2.517, 2.521, -7.019], [2.513, 7.556, -7.029], [2.518, 5.041, -7.016], [0.008, 3.775, -6.284], [5.033, 6.295, -6.288], [-0.005, 1.254, -6.288], [2.516, 3.78, -6.17], [2.52, 1.259, -6.176], [2.523, 6.299, -6.177], [3.794, 3.777, -5.339], [3.791, 1.258, -5.336], [1.245, 6.297, -5.343], [1.246, 3.773, -5.328], [1.243, 1.255, -5.344], [3.794, 6.29, -5.337], [1.244, 5.039, -4.451], [1.245, 2.509, -4.449], [3.79, 2.518, -4.447], [3.793, 5.033, -4.449], [3.793, 7.551, -4.45], [1.242, 7.554, -4.45], [2.518, 0.0, -3.561], [2.518, 2.518, -3.561], [2.518, 5.036, -3.561], [0.0, 0.0, -3.561], [0.0, 2.518, -3.561], [0.0, 5.036, -3.561], [2.518, 1.259, -2.67], [2.518, 3.777, -2.67], [2.518, 6.294, -2.67], [0.0, 1.259, -2.67], [0.0, 3.777, -2.67], [5.036, 6.294, -2.67], [3.777, 6.294, -1.78], [3.777, 1.259, -1.78], [3.777, 3.777, -1.78], [1.259, 6.294, -1.78], [1.259, 1.259, -1.78], [1.259, 3.777, -1.78], [3.777, 7.553, -0.89], [3.777, 2.518, -0.89], [3.777, 5.036, -0.89], [1.259, 7.553, -0.89], [1.259, 2.518, -0.89], [1.259, 5.036, -0.89], [0.0, 5.036, 0.0], [0.0, 0.0, 0.0], [0.0, 2.518, 0.0], [2.518, 5.036, 0.0], [2.518, 0.0, 0.0], [2.518, 2.518, 0.0], [0.0, 6.294, 0.89], [0.0, 1.259, 0.89], [0.0, 3.777, 0.89], [2.518, 6.294, 0.89], [2.518, 1.259, 0.89], [2.518, 3.777, 0.89], [1.259, 3.777, 1.78], [1.259, 6.294, 1.78], [1.259, 1.259, 1.78], [3.777, 3.777, 1.78], [3.777, 6.294, 1.78], [3.777, 1.259, 1.78], [1.259, 5.036, 2.67], [1.259, 7.553, 2.67], [1.259, 2.518, 2.67], [3.777, 5.036, 2.67], [3.777, 7.553, 2.67], [3.777, 2.518, 2.67], [2.518, 2.518, 3.561], [2.518, 5.036, 3.561], [2.518, 0.0, 3.561], [5.036, 2.518, 3.561], [5.036, 5.036, 3.561], [5.036, 0.0, 3.561], [2.533, 1.26, 4.446], [5.028, 1.259, 4.446], [2.522, 3.781, 4.455], [5.022, 6.291, 4.448], [2.53, 6.289, 4.446], [5.022, 3.778, 4.45], [1.266, 1.258, 5.286], [1.259, 6.294, 5.284], [1.251, 3.784, 5.295], [3.778, 1.262, 5.395], [3.771, 3.781, 5.405], [3.774, 6.289, 5.399], [1.274, -0.004, 6.119], [1.262, 2.518, 6.128], [1.248, 5.045, 6.149], [3.784, 7.554, 6.316], [3.774, 2.517, 6.328], [3.765, 5.042, 6.344], [0.105, 0.002, 7.102], [0.091, 2.51, 7.125], [2.417, 2.524, 7.14], [2.43, 0.005, 7.136], [2.409, 5.041, 7.152], [0.071, 5.044, 7.179], [0.477, 1.249, 7.9], [0.444, 3.761, 7.938], [2.07, 1.267, 7.929], [2.053, 6.305, 7.945], [0.46, 6.318, 7.941], [2.04, 3.782, 7.946], [4.945, 7.552, 9.593], [4.764, 3.127, 9.712], [2.647, 6.335, 9.889], [2.679, 1.34, 9.847], [2.296, 3.847, 10.006], [0.076, 5.351, 11.082], [0.838, 1.459, 11.521], [3.6, 0.068, 11.915], [3.548, 2.748, 11.921], [2.655, 5.221, 12.25], [0.852, 3.565, 12.934], [0.885, 6.916, 12.998], [4.74, 1.458, 13.773], [2.242, 1.455, 13.795], [3.657, 3.68, 14.366], [3.64, 6.805, 14.406], [1.677, 5.22, 14.797], [0.773, 2.817, 15.583], [0.823, 0.103, 15.58], [3.598, 1.412, 16.083], [4.737, 5.272, 16.362], [2.549, 6.64, 17.042], [2.632, 3.831, 16.855], [1.773, 1.526, 17.893]]}, "structure_relaxed_in_r2scan": {"lattice_angstrom": [[5.035, 0.0, 0.0], [0.0, 7.553, 0.0], [-0.772, 2.522, 31.112]], "species": ["Zn", "Zn", "Zn", "Co", "Zn", "Zn", "Zn", "Zn", "Zn", "Zn", "C", "C", "C", "C", "C", "C", "C", "C", "C", "C", "C", "C", "C", "C", "C", "C", "C", "C", "C", "C", "C", "C", "C", "C", "C", "C", "C", "C", "C", "C", "C", "C", "C", "C", "C", "C", "C", "C", "C", "C", "C", "C", "C", "C", "C", "C", "C", "C", "C", "C", "C", "C", "C", "C", "C", "C", "C", "C", "C", "C", "C", "C", "C", "C", "C", "C", "C", "C", "C", "C", "C", "C", "C", "C", "C", "C", "C", "C", "C", "C", "C", "C", "C", "C", "C", "C", "C", "C", "C", "C", "C", "C", "C", "C", "C", "C", "C", "C", "C", "C", "C", "C", "C", "C", "C", "C", "C", "C", "C", "C", "C", "C", "C", "C", "C", "C", "C", "C", "C", "C", "Zn", "Zn", "Zn", "Zn", "Zn", "Zn", "Zn", "Zn", "Zn", "Zn", "Zn", "Zn", "Co", "Zn", "Zn", "Zn", "Zn", "Zn", "Zn", "Zn", "Zn", "Zn", "Zn", "Zn"], "cartesian_positions_angstrom": [[0.549, 4.962, -12.962], [0.334, 0.177, -12.886], [1.96, 2.512, -12.579], [4.56, 2.596, -12.5], [1.716, 6.376, -10.907], [3.32, 1.09, -10.938], [3.416, 3.758, -10.809], [0.781, 3.88, -10.64], [0.671, 1.319, -10.583], [4.29, 6.267, -10.639], [3.322, 1.244, -8.837], [1.732, 6.297, -8.818], [1.674, 1.256, -8.828], [1.683, 3.786, -8.822], [3.319, 3.791, -8.805], [3.353, 6.282, -8.795], [3.694, 2.517, -8.049], [1.344, -0.003, -8.029], [1.341, 5.044, -8.028], [3.69, 7.552, -8.027], [3.693, 5.028, -8.009], [1.344, 2.518, -8.023], [5.036, 2.507, -7.22], [-0.002, 7.553, -7.216], [-0.0, 5.031, -7.206], [2.515, 2.516, -7.034], [2.517, 7.555, -7.025], [2.513, 5.038, -7.02], [-0.0, 3.766, -6.289], [5.033, 6.295, -6.289], [-0.0, 1.254, -6.283], [2.519, 3.776, -6.18], [2.519, 1.26, -6.18], [2.516, 6.296, -6.176], [3.791, 3.776, -5.342], [3.789, 1.255, -5.338], [1.242, 6.294, -5.342], [1.245, 3.773, -5.342], [1.247, 1.257, -5.338], [3.79, 6.293, -5.341], [1.245, 5.034, -4.452], [1.245, 2.517, -4.451], [3.791, 2.517, -4.452], [3.79, 5.034, -4.451], [3.791, 7.548, -4.45], [1.244, 7.549, -4.45], [2.518, 0.0, -3.561], [2.518, 2.518, -3.561], [2.518, 5.036, -3.561], [0.0, 0.0, -3.561], [0.0, 2.518, -3.561], [0.0, 5.036, -3.561], [2.518, 1.259, -2.67], [2.518, 3.777, -2.67], [2.518, 6.294, -2.67], [0.0, 1.259, -2.67], [0.0, 3.777, -2.67], [5.036, 6.294, -2.67], [3.777, 6.294, -1.78], [3.777, 1.259, -1.78], [3.777, 3.777, -1.78], [1.259, 6.294, -1.78], [1.259, 1.259, -1.78], [1.259, 3.777, -1.78], [3.777, 7.553, -0.89], [3.777, 2.518, -0.89], [3.777, 5.036, -0.89], [1.259, 7.553, -0.89], [1.259, 2.518, -0.89], [1.259, 5.036, -0.89], [0.0, 5.036, 0.0], [0.0, 0.0, 0.0], [0.0, 2.518, 0.0], [2.518, 5.036, 0.0], [2.518, 0.0, 0.0], [2.518, 2.518, 0.0], [0.0, 6.294, 0.89], [0.0, 1.259, 0.89], [0.0, 3.777, 0.89], [2.518, 6.294, 0.89], [2.518, 1.259, 0.89], [2.518, 3.777, 0.89], [1.259, 3.777, 1.78], [1.259, 6.294, 1.78], [1.259, 1.259, 1.78], [3.777, 3.777, 1.78], [3.777, 6.294, 1.78], [3.777, 1.259, 1.78], [1.259, 5.036, 2.67], [1.259, 7.553, 2.67], [1.259, 2.518, 2.67], [3.777, 5.036, 2.67], [3.777, 7.553, 2.67], [3.777, 2.518, 2.67], [2.518, 2.518, 3.561], [2.518, 5.036, 3.561], [2.518, 0.0, 3.561], [5.036, 2.518, 3.561], [5.036, 5.036, 3.561], [5.036, 0.0, 3.561], [2.531, 1.26, 4.444], [5.028, 1.26, 4.446], [2.526, 3.78, 4.456], [5.024, 6.291, 4.451], [2.528, 6.289, 4.451], [5.023, 3.779, 4.454], [1.265, 1.261, 5.28], [1.258, 6.292, 5.292], [1.252, 3.779, 5.301], [3.778, 1.259, 5.386], [3.776, 3.778, 5.403], [3.776, 6.29, 5.398], [1.274, 0.0, 6.118], [1.266, 2.516, 6.133], [1.251, 5.039, 6.157], [3.784, 7.554, 6.311], [3.777, 2.515, 6.322], [3.768, 5.036, 6.342], [0.101, -0.001, 7.092], [0.088, 2.51, 7.123], [2.433, 2.523, 7.139], [2.44, 0.003, 7.126], [2.423, 5.035, 7.153], [0.062, 5.042, 7.187], [0.465, 1.247, 7.909], [0.434, 3.763, 7.937], [2.081, 1.26, 7.926], [2.083, 6.302, 7.939], [0.462, 6.318, 7.934], [2.063, 3.778, 7.945], [5.015, 7.579, 9.581], [4.716, 3.112, 9.687], [2.785, 6.299, 9.842], [2.739, 1.306, 9.833], [2.258, 3.813, 10.003], [0.124, 5.339, 11.133], [0.901, 1.492, 11.532], [3.672, 0.047, 11.913], [3.595, 2.753, 11.948], [2.663, 5.213, 12.268], [0.898, 3.556, 12.993], [0.93, 6.918, 13.022], [4.792, 1.452, 13.816], [2.286, 1.448, 13.821], [3.691, 3.692, 14.358], [3.658, 6.779, 14.38], [1.732, 5.204, 14.848], [0.793, 2.804, 15.664], [0.864, 0.073, 15.608], [3.659, 1.383, 16.054], [4.771, 5.276, 16.357], [2.614, 6.63, 17.069], [2.712, 3.791, 16.868], [1.943, 1.502, 17.914]]}}], "notes_on_the_results": {"notes": ["at hole barriers under 0.59 eV the Fermi level is inside r²SCAN's own valence band, whose holes may hold the barrier up"]}, "run_times": ["structure search with the learned potential PET-MAD (154 atoms): 1,111 s on 16 vCPUs (AMD EPYC).", "r²SCAN relaxation in our DFT code (154 atoms): 247 s on 16 vCPUs (AMD EPYC).", "r²SCAN single point in our DFT code (154 atoms): 401 s on 16 vCPUs (AMD EPYC)."]}